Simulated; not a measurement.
{"material": "NbRh on AlN(0001)", "family": "contacts to nitride semiconductors", "design": {"semiconductor": "AlN", "face": "(0001)", "contact": "NbRh"}, "name": "NbRh on AlN(0001)", "semiconductor": "AlN", "semiconductor_face": "(0001)", "contact": "NbRh", "contact_structure": "relaxed from COD 2310202", "contact_space_group": "P4/mmm", "spin": "none, so any magnetic order is left out", "terminating_element": null, "segregated_element": null, "method": "Periodic cells of alternating semiconductor and contact, each with two interfaces and its own orientation of the contact, which takes the strain. The learned potential PET-MAD chose each cell's endings and arrangement. Our DFT code then relaxed all but the semiconductor's middle in r²SCAN (PAW, 480 eV). A barrier joins r²SCAN's Fermi level to the bulk's HSE06 band edges through the electrostatic potential in that middle, with spin–orbit coupling in the valence edge. It is the named face's, and the interface energy is the mean of that face's and the opposite one's. The interface energy is against the bulk semiconductor and the strained contact, whose strain energy is the learned potential's, at the chemical potentials given, which are in the middle of any range that is left free, and against the pure element for any added atoms. That with no reservoir has each cell at the potentials that favour it least, of those that the two crystals allow. A relaxation has settled once its forces are under 0.12 eV/Å and the next step promises under 0.03 eV, or once they are under 0.35 eV/Å and two steps have gained under 0.03 eV.", "check_against_measurements": {"summary": "This method failed its comparison with measurements on such contacts. Against published electron barriers of 13 contacts on GaN and AlN, it was 1.16 eV off (root mean square), though studies of n-type and p-type layers differ by more than that among themselves. Within one study, the difference between two contacts was 1.00 eV off, which is worse than the 0.42 eV of predicting none. AlGaN₂, BN, most compounds and interface energies are unchecked. That comparison came before the search was made to favour stoichiometric faces, and a rerun of most of its cases was still worse than predicting none. The calculated gaps of GaN and AlN are 3.15 and 5.61 eV, against a measured 3.43 (Liu et al., MRS Proceedings) and 6.02 (Physical Review B 82, 075208, 2010). So these values are this method's, and aren't known to be a real contact's.", "properties": {}}, "notes": ["on this polar face the barrier is rough, as the potential's slope in the semiconductor's middle is followed in a straight line to the face", "every interface is clean and at 0 K; the search lets the outer 3 to 4 Å of each crystal mix, which for a reactive metal can take up most or all of the contact, as that may be only 11 Å thick", "the search is short and can miss the lowest arrangement, and the barriers have no image lowering or band bending", "the k-mesh is shifted to leave out the zone's centre, so states at a band's very edge aren't sampled; a negative barrier means that the Fermi level lies in the band, and its size is rough", "VASP supplied the band edges' small steps from the k-mesh to the true extrema, and the spin–orbit shift", "in choosing the cells, any more or less N than a stoichiometric face has was priced at whichever end of the semiconductor's range of chemical potentials favours it least", "the search could add or remove outer atoms, so the element that meets the contact needn't be the one that usually ends this face"], "electron_barrier_eV": 2.87, "hole_barrier_eV": 2.73, "hse06_band_gap_eV": 5.61, "interface_energy_J_per_m2": 1.93, "interface_energy_with_no_reservoir_J_per_m2": 2.15, "values_are": "means over the cells", "cells_without_a_result": 0, "barrier_standard_error_eV": 0.16, "barrier_standard_error_is": "from the 0.27 eV by which such a contact's cells usually scatter", "chemical_potentials_against_the_elements_eV": {"Al": -1.63, "N": -1.63, "Nb": -0.45, "Rh": -0.45}, "cells": [{"contact_face": "(101)", "contact_strains_percent": [-2.7, -5.6], "area_angstrom2": 25.1, "formula": "Al27N27Nb10Rh14", "electron_barrier_eV": 2.92, "hole_barrier_eV": 2.69, "interface_energy_J_per_m2": 1.95, "rough_electron_barrier_at_the_opposite_face_eV": 2.13, "k_mesh": [6, 6, 1], "largest_force_eV_per_angstrom": 0.124, "relaxation_settled": true, "thickest_mixed_layer_angstrom": 0.0, "contact_atoms": 24, "contact_atoms_over_3.6_angstrom_from_the_semiconductors": 16, "structure_from_the_learned_potential": {"lattice_angstrom": [[0.0, 5.38, 0.0], [-4.659, -2.69, 0.0], [1.807, 1.638, 36.757]], "species": ["Rh", "Nb", "Nb", "Rh", "Rh", "Rh", "Rh", "Nb", "N", "N", "N", "Al", "Al", "Al", "N", "N", "N", "Al", "Al", "Al", "N", "N", "N", "Al", "Al", "Al", "N", "N", "N", "Al", "Al", "Al", "N", "N", "N", "Al", "Al", "Al", "N", "N", "N", "Al", "Al", "Al", "N", "N", "N", "Al", "Al", "Al", "N", "N", "N", "Al", "Al", "Al", "N", "N", "N", "Al", "Al", "Al", "Rh", "Rh", "Rh", "Nb", "Nb", "Rh", "Rh", "Nb", "Nb", "Nb", "Rh", "Rh", "Nb", "Nb", "Rh", "Rh"], "cartesian_positions_angstrom": [[-1.697, 0.97, -14.662], [-4.008, 2.316, -14.635], [-1.722, 3.709, -14.626], [-4.083, -0.336, -14.558], [-2.455, -0.357, -12.444], [-2.171, 2.291, -12.446], [-0.021, 0.728, -12.436], [-4.66, 0.88, -11.826], [-4.655, 2.606, -10.276], [-1.479, 2.72, -10.267], [-3.183, 0.035, -10.264], [-1.623, -0.863, -9.672], [-3.038, 1.826, -9.659], [-4.658, -0.98, -9.646], [-1.565, -0.89, -7.789], [-3.094, 1.801, -7.783], [-0.0, 1.776, -7.776], [-3.11, 0.002, -7.166], [-1.548, 2.694, -7.164], [-0.001, 5.369, -7.162], [-3.108, 0.0, -5.282], [-0.0, -0.004, -5.28], [-1.552, 2.69, -5.282], [-0.0, 1.792, -4.672], [-1.554, 4.483, -4.67], [-3.105, 1.793, -4.671], [0.0, 1.793, -2.781], [-1.553, 4.483, -2.781], [-3.106, 1.793, -2.781], [-3.106, 0.0, -2.193], [0.0, 0.0, -2.193], [-1.553, 2.69, -2.193], [-3.106, 0.0, -0.294], [0.0, 0.0, -0.294], [-1.553, 2.69, -0.294], [0.0, 1.793, 0.294], [-1.553, 4.483, 0.294], [-3.106, 1.793, 0.294], [0.0, 1.793, 2.193], [-1.553, 4.483, 2.193], [-3.106, 1.793, 2.193], [-3.106, 0.0, 2.781], [0.0, 0.0, 2.781], [-1.553, 2.69, 2.781], [-3.106, 0.0, 4.692], [0.001, 0.0, 4.68], [-1.553, 2.689, 4.689], [-0.001, 1.788, 5.267], [-1.547, 4.485, 5.265], [-3.11, 1.798, 5.268], [-1.54, 4.488, 7.174], [-0.003, 1.78, 7.178], [-3.114, 1.804, 7.181], [-3.105, -0.001, 7.721], [-1.55, 2.695, 7.737], [-0.002, 5.379, 7.78], [-3.11, 0.0, 9.606], [-1.548, 2.695, 9.641], [0.0, 5.373, 9.768], [-3.064, 1.762, 10.249], [-4.647, -0.86, 10.28], [-1.611, -0.902, 10.313], [-2.217, 1.272, 12.678], [-2.247, 3.97, 12.753], [-4.591, -0.066, 12.716], [-4.555, 2.604, 12.723], [-3.036, 0.018, 14.865], [-3.063, 2.709, 15.026], [-0.729, 4.072, 15.022], [-0.736, 1.426, 15.077], [-2.224, 3.956, 17.385], [-4.539, 2.59, 17.4], [-2.214, 1.242, 17.367], [-4.536, -0.088, 17.37], [-1.326, 2.415, 19.749], [-3.666, 1.089, 19.767], [-1.356, -0.244, 19.78], [-3.667, -1.595, 19.743]]}, "structure_relaxed_in_r2scan": {"lattice_angstrom": [[0.0, 5.38, 0.0], [-4.659, -2.69, 0.0], [1.704, 1.737, 36.809]], "species": ["Rh", "Nb", "Nb", "Rh", "Rh", "Rh", "Rh", "Nb", "N", "N", "N", "Al", "Al", "Al", "N", "N", "N", "Al", "Al", "Al", "N", "N", "N", "Al", "Al", "Al", "N", "N", "N", "Al", "Al", "Al", "N", "N", "N", "Al", "Al", "Al", "N", "N", "N", "Al", "Al", "Al", "N", "N", "N", "Al", "Al", "Al", "N", "N", "N", "Al", "Al", "Al", "N", "N", "N", "Al", "Al", "Al", "Rh", "Rh", "Rh", "Nb", "Nb", "Rh", "Rh", "Nb", "Nb", "Nb", "Rh", "Rh", "Nb", "Nb", "Rh", "Rh"], "cartesian_positions_angstrom": [[-1.619, 0.992, -14.625], [-3.931, 2.314, -14.636], [-1.676, 3.739, -14.616], [-4.021, -0.312, -14.558], [-2.457, -0.37, -12.435], [-2.172, 2.293, -12.43], [-0.039, 0.713, -12.458], [-4.645, 0.854, -11.839], [-4.657, 2.621, -10.261], [-1.492, 2.721, -10.245], [-3.175, 0.039, -10.235], [-1.618, -0.859, -9.669], [-3.046, 1.833, -9.654], [-4.661, -0.976, -9.65], [-1.563, -0.889, -7.769], [-3.098, 1.803, -7.761], [-0.002, 1.78, -7.76], [-3.111, 0.004, -7.171], [-1.549, 2.696, -7.168], [-0.003, 5.373, -7.164], [-3.108, 0.002, -5.275], [-0.002, -0.002, -5.272], [-1.551, 2.693, -5.273], [-0.0, 1.793, -4.677], [-1.555, 4.484, -4.675], [-3.105, 1.794, -4.676], [0.0, 1.793, -2.781], [-1.553, 4.483, -2.781], [-3.106, 1.793, -2.781], [-3.106, 0.0, -2.193], [0.0, 0.0, -2.193], [-1.553, 2.69, -2.193], [-3.106, 0.0, -0.294], [0.0, 0.0, -0.294], [-1.553, 2.69, -0.294], [0.0, 1.793, 0.294], [-1.553, 4.483, 0.294], [-3.106, 1.793, 0.294], [0.0, 1.793, 2.193], [-1.553, 4.483, 2.193], [-3.106, 1.793, 2.193], [-3.106, 0.0, 2.781], [0.0, 0.0, 2.781], [-1.553, 2.69, 2.781], [-3.102, -0.008, 4.686], [0.004, -0.009, 4.673], [-1.549, 2.681, 4.682], [0.002, 1.777, 5.271], [-1.542, 4.475, 5.27], [-3.106, 1.788, 5.272], [-1.532, 4.469, 7.169], [0.005, 1.762, 7.171], [-3.108, 1.785, 7.174], [-3.097, -0.021, 7.733], [-1.543, 2.674, 7.75], [0.006, 5.361, 7.798], [-3.096, -0.029, 9.603], [-1.538, 2.668, 9.638], [0.01, 5.35, 9.76], [-3.058, 1.731, 10.26], [-4.636, -0.882, 10.284], [-1.596, -0.932, 10.314], [-2.199, 1.32, 12.668], [-2.236, 3.989, 12.758], [-4.605, -0.035, 12.699], [-4.541, 2.612, 12.775], [-3.041, 0.071, 14.756], [-3.066, 2.767, 15.073], [-0.738, 4.117, 15.083], [-0.743, 1.486, 15.154], [-2.264, 4.044, 17.384], [-4.572, 2.676, 17.496], [-2.253, 1.322, 17.368], [-4.563, 0.003, 17.39], [-1.354, 2.47, 19.766], [-3.72, 1.182, 19.846], [-1.404, -0.15, 19.8], [-3.699, -1.498, 19.802]]}}, {"contact_face": "(100)", "contact_strains_percent": [0.8, -5.6], "area_angstrom2": 41.8, "formula": "Al45N45Nb16Rh17", "electron_barrier_eV": 2.7, "hole_barrier_eV": 2.91, "interface_energy_J_per_m2": 2.18, "rough_electron_barrier_at_the_opposite_face_eV": 2.57, "k_mesh": [6, 4, 1], "largest_force_eV_per_angstrom": 0.061, "relaxation_settled": true, "thickest_mixed_layer_angstrom": 0.0, "contact_atoms": 33, "contact_atoms_over_3.6_angstrom_from_the_semiconductors": 21, "structure_from_the_learned_potential": {"lattice_angstrom": [[0.0, 5.38, 0.0], [-7.765, -2.69, 0.0], [1.622, 1.581, 35.042]], "species": ["Rh", "Rh", "Rh", "Rh", "Nb", "Nb", "Nb", "Nb", "Rh", "N", "N", "N", "N", "N", "Al", "Al", "Al", "Al", "Al", "N", "N", "N", "N", "N", "Al", "Al", "Al", "Al", "Al", "N", "N", "N", "N", "N", "Al", "Al", "Al", "Al", "Al", "N", "N", "N", "N", "N", "Al", "Al", "Al", "Al", "Al", "N", "N", "N", "N", "N", "Al", "Al", "Al", "Al", "Al", "N", "N", "N", "N", "N", "Al", "Al", "Al", "Al", "Al", "N", "N", "N", "N", "N", "Al", "Al", "Al", "Al", "Al", "N", "N", "N", "N", "N", "Al", "Al", "Al", "Al", "Al", "N", "N", "N", "N", "N", "Al", "Al", "Al", "Al", "Al", "Rh", "Rh", "Rh", "Rh", "Nb", "Nb", "Nb", "Nb", "Rh", "Rh", "Rh", "Rh", "Nb", "Nb", "Nb", "Nb", "Rh", "Rh", "Rh", "Rh", "Nb", "Nb", "Nb", "Nb"], "cartesian_positions_angstrom": [[-5.832, -1.322, -14.262], [-5.836, 1.34, -14.253], [-2.097, 4.073, -14.096], [-2.082, 1.326, -14.091], [-7.561, 2.717, -12.482], [-3.614, 0.033, -12.397], [-4.417, 2.715, -12.396], [-1.128, 2.708, -12.216], [-6.512, -0.012, -12.148], [-3.123, -0.003, -10.339], [-7.763, 2.686, -10.323], [-4.633, 2.687, -10.299], [-1.554, 2.687, -10.222], [-6.202, -0.01, -10.085], [-1.555, 4.505, -9.689], [-6.203, 1.792, -9.684], [-3.11, 1.776, -9.667], [-4.658, -0.914, -9.646], [-7.743, -0.921, -9.631], [-1.555, 4.49, -7.804], [-3.111, 1.783, -7.79], [-6.211, 1.812, -7.786], [-4.64, -0.906, -7.769], [-0.013, 1.78, -7.758], [-6.21, 0.003, -7.187], [-1.559, 2.691, -7.175], [-3.102, -0.003, -7.159], [-4.66, 2.685, -7.16], [-7.766, 2.684, -7.158], [-6.211, -0.001, -5.29], [-3.103, 0.0, -5.277], [-4.658, 2.687, -5.276], [-0.002, -0.005, -5.275], [-1.557, 2.692, -5.286], [-0.0, 1.794, -4.68], [-4.66, -0.897, -4.676], [-6.212, 1.789, -4.674], [-1.553, 4.481, -4.67], [-3.105, 1.793, -4.671], [0.0, 1.793, -2.781], [-4.659, -0.897, -2.781], [-6.212, 1.793, -2.781], [-1.553, 4.483, -2.781], [-3.106, 1.793, -2.781], [-6.212, 0.0, -2.193], [-3.106, 0.0, -2.193], [-4.659, 2.69, -2.193], [0.0, 0.0, -2.193], [-1.553, 2.69, -2.193], [-6.212, 0.0, -0.294], [-3.106, 0.0, -0.294], [-4.659, 2.69, -0.294], [0.0, 0.0, -0.294], [-1.553, 2.69, -0.294], [0.0, 1.793, 0.294], [-4.659, -0.897, 0.294], [-6.212, 1.793, 0.294], [-1.553, 4.483, 0.294], [-3.106, 1.793, 0.294], [0.0, 1.793, 2.193], [-4.659, -0.897, 2.193], [-6.212, 1.793, 2.193], [-1.553, 4.483, 2.193], [-3.106, 1.793, 2.193], [-6.212, 0.0, 2.781], [-3.106, 0.0, 2.781], [-4.659, 2.69, 2.781], [0.0, 0.0, 2.781], [-1.553, 2.69, 2.781], [-6.212, 0.001, 4.701], [-3.105, -0.001, 4.693], [-4.661, 2.692, 4.685], [0.002, 0.001, 4.685], [-1.553, 2.688, 4.693], [-0.001, 1.788, 5.265], [-4.657, -0.901, 5.265], [-6.212, 1.8, 5.26], [-1.547, 4.484, 5.255], [-3.113, 1.795, 5.255], [-3.121, 1.796, 7.17], [-1.536, 4.486, 7.17], [-6.212, 1.807, 7.182], [-4.654, -0.905, 7.191], [-0.004, 1.786, 7.19], [-1.568, 2.692, 7.713], [-6.211, 0.014, 7.713], [-3.09, 0.002, 7.713], [-4.663, 2.682, 7.764], [-7.76, 2.684, 7.765], [-6.211, 0.018, 9.616], [-1.595, 2.675, 9.623], [-3.064, -0.015, 9.623], [-4.668, 2.676, 9.739], [-7.755, 2.678, 9.74], [-0.003, 1.832, 10.161], [-4.657, -0.86, 10.16], [-3.082, 1.737, 10.296], [-1.576, 4.427, 10.298], [-6.212, 1.734, 10.436], [-0.323, 0.272, 12.189], [-4.333, 2.958, 12.186], [-4.283, 0.3, 12.35], [-0.369, 2.997, 12.35], [-2.368, 4.304, 13.589], [-2.285, 1.615, 13.579], [-6.209, 1.604, 13.603], [-6.215, -1.063, 13.654], [-0.384, 0.245, 15.046], [-4.272, 2.937, 15.041], [-4.272, 0.25, 15.152], [-0.382, 2.944, 15.165], [-2.326, 1.583, 16.518], [-6.204, 1.584, 16.578], [-2.336, 4.273, 16.551], [-6.21, -1.106, 16.552], [-0.359, 0.234, 17.997], [-4.294, 0.243, 18.01], [-0.357, 2.936, 18.032], [-4.293, 2.924, 17.986], [-2.323, 1.585, 19.372], [-6.241, 1.586, 19.624], [-2.29, 4.274, 19.436], [-6.235, -1.104, 19.484]]}, "structure_relaxed_in_r2scan": {"lattice_angstrom": [[0.0, 5.38, 0.0], [-7.765, -2.69, 0.0], [1.496, 1.568, 34.978]], "species": ["Rh", "Rh", "Rh", "Rh", "Nb", "Nb", "Nb", "Nb", "Rh", "N", "N", "N", "N", "N", "Al", "Al", "Al", "Al", "Al", "N", "N", "N", "N", "N", "Al", "Al", "Al", "Al", "Al", "N", "N", "N", "N", "N", "Al", "Al", "Al", "Al", "Al", "N", "N", "N", "N", "N", "Al", "Al", "Al", "Al", "Al", "N", "N", "N", "N", "N", "Al", "Al", "Al", "Al", "Al", "N", "N", "N", "N", "N", "Al", "Al", "Al", "Al", "Al", "N", "N", "N", "N", "N", "Al", "Al", "Al", "Al", "Al", "N", "N", "N", "N", "N", "Al", "Al", "Al", "Al", "Al", "N", "N", "N", "N", "N", "Al", "Al", "Al", "Al", "Al", "Rh", "Rh", "Rh", "Rh", "Nb", "Nb", "Nb", "Nb", "Rh", "Rh", "Rh", "Rh", "Nb", "Nb", "Nb", "Nb", "Rh", "Rh", "Rh", "Rh", "Nb", "Nb", "Nb", "Nb"], "cartesian_positions_angstrom": [[-5.717, -1.316, -14.178], [-5.701, 1.386, -14.175], [-1.932, 4.117, -14.02], [-1.931, 1.333, -14.053], [-7.484, 2.694, -12.534], [-3.625, 0.057, -12.415], [-4.314, 2.738, -12.356], [-1.16, 2.692, -12.151], [-6.547, 0.022, -12.131], [-3.132, -0.004, -10.332], [-7.761, 2.689, -10.322], [-4.63, 2.69, -10.282], [-1.547, 2.684, -10.152], [-6.208, -0.009, -10.053], [-1.552, 4.517, -9.689], [-6.213, 1.794, -9.693], [-3.113, 1.77, -9.66], [-4.657, -0.909, -9.648], [-7.732, -0.932, -9.618], [-1.556, 4.497, -7.782], [-3.117, 1.782, -7.766], [-6.213, 1.816, -7.766], [-4.639, -0.903, -7.75], [-0.012, 1.777, -7.728], [-6.21, 0.006, -7.197], [-1.561, 2.693, -7.185], [-3.102, -0.002, -7.156], [-4.662, 2.688, -7.162], [-7.765, 2.685, -7.154], [-6.21, 0.001, -5.283], [-3.103, 0.002, -5.264], [-4.659, 2.688, -5.266], [-0.003, -0.005, -5.26], [-1.558, 2.694, -5.279], [-0.0, 1.796, -4.689], [-4.661, -0.895, -4.682], [-6.212, 1.789, -4.68], [-1.554, 4.481, -4.674], [-3.105, 1.796, -4.678], [0.0, 1.793, -2.781], [-4.659, -0.897, -2.781], [-6.212, 1.793, -2.781], [-1.553, 4.483, -2.781], [-3.106, 1.793, -2.781], [-6.212, 0.0, -2.193], [-3.106, 0.0, -2.193], [-4.659, 2.69, -2.193], [0.0, 0.0, -2.193], [-1.553, 2.69, -2.193], [-6.212, 0.0, -0.294], [-3.106, 0.0, -0.294], [-4.659, 2.69, -0.294], [0.0, 0.0, -0.294], [-1.553, 2.69, -0.294], [0.0, 1.793, 0.294], [-4.659, -0.897, 0.294], [-6.212, 1.793, 0.294], [-1.553, 4.483, 0.294], [-3.106, 1.793, 0.294], [0.0, 1.793, 2.193], [-4.659, -0.897, 2.193], [-6.212, 1.793, 2.193], [-1.553, 4.483, 2.193], [-3.106, 1.793, 2.193], [-6.212, 0.0, 2.781], [-3.106, 0.0, 2.781], [-4.659, 2.69, 2.781], [0.0, 0.0, 2.781], [-1.553, 2.69, 2.781], [-6.212, 0.001, 4.69], [-3.104, -0.004, 4.683], [-4.662, 2.688, 4.674], [0.004, -0.001, 4.673], [-1.554, 2.686, 4.683], [-0.001, 1.784, 5.273], [-4.657, -0.906, 5.272], [-6.212, 1.8, 5.278], [-1.543, 4.483, 5.266], [-3.115, 1.793, 5.266], [-3.128, 1.792, 7.163], [-1.53, 4.482, 7.163], [-6.212, 1.808, 7.185], [-4.654, -0.913, 7.174], [-0.004, 1.778, 7.174], [-1.567, 2.683, 7.732], [-6.211, 0.005, 7.731], [-3.091, -0.007, 7.731], [-4.663, 2.683, 7.807], [-7.76, 2.685, 7.81], [-6.209, 0.007, 9.595], [-1.595, 2.659, 9.605], [-3.064, -0.033, 9.605], [-4.672, 2.68, 9.764], [-7.753, 2.684, 9.767], [0.002, 1.86, 10.22], [-4.66, -0.837, 10.214], [-3.075, 1.715, 10.305], [-1.585, 4.405, 10.315], [-6.214, 1.707, 10.454], [-0.366, 0.292, 12.222], [-4.294, 2.976, 12.216], [-4.294, 0.33, 12.41], [-0.349, 3.026, 12.413], [-2.376, 4.318, 13.602], [-2.27, 1.628, 13.58], [-6.213, 1.637, 13.609], [-6.202, -1.039, 13.638], [-0.375, 0.268, 15.08], [-4.275, 2.966, 15.075], [-4.257, 0.28, 15.179], [-0.387, 2.98, 15.192], [-2.326, 1.612, 16.507], [-6.186, 1.606, 16.621], [-2.326, 4.302, 16.588], [-6.216, -1.081, 16.572], [-0.367, 0.251, 18.016], [-4.272, 0.265, 18.011], [-0.375, 2.954, 18.028], [-4.265, 2.956, 17.987], [-2.352, 1.601, 19.369], [-6.228, 1.611, 19.666], [-2.26, 4.292, 19.502], [-6.224, -1.082, 19.436]]}}, {"contact_face": "(100)", "contact_strains_percent": [-5.6, -5.9], "area_angstrom2": 58.5, "formula": "Al63N63Nb30Rh30", "electron_barrier_eV": 3.0, "hole_barrier_eV": 2.61, "interface_energy_J_per_m2": 1.65, "rough_electron_barrier_at_the_opposite_face_eV": 2.05, "k_mesh": [6, 4, 1], "largest_force_eV_per_angstrom": 0.079, "relaxation_settled": true, "thickest_mixed_layer_angstrom": 0.0, "contact_atoms": 60, "contact_atoms_over_3.6_angstrom_from_the_semiconductors": 44, "structure_from_the_learned_potential": {"lattice_angstrom": [[0.0, 5.38, 0.0], [-10.871, -2.69, 0.0], [0.095, 1.628, 38.74]], "species": ["Nb", "Nb", "Nb", "Nb", "Nb", "Nb", "Rh", "Rh", "Rh", "Rh", "Rh", "Rh", "Nb", "Nb", "Nb", "Nb", "Nb", "Nb", "N", "N", "N", "N", "N", "N", "N", "Al", "Al", "Al", "Al", "Al", "Al", "Al", "N", "N", "N", "N", "N", "N", "N", "Al", "Al", "Al", "Al", "Al", "Al", "Al", "N", "N", "N", "N", "N", "N", "N", "Al", "Al", "Al", "Al", "Al", "Al", "Al", "N", "N", "N", "N", "N", "N", "N", "Al", "Al", "Al", "Al", "Al", "Al", "Al", "N", "N", "N", "N", "N", "N", "N", "Al", "Al", "Al", "Al", "Al", "Al", "Al", "N", "N", "N", "N", "N", "N", "N", "Al", "Al", "Al", "Al", "Al", "Al", "Al", "N", "N", "N", "N", "N", "N", "N", "Al", "Al", "Al", "Al", "Al", "Al", "Al", "N", "N", "N", "N", "N", "N", "N", "Al", "Al", "Al", "Al", "Al", "Al", "Al", "N", "N", "N", "N", "N", "N", "N", "Al", "Al", "Al", "Al", "Al", "Al", "Al", "Rh", "Rh", "Rh", "Rh", "Rh", "Rh", "Nb", "Nb", "Nb", "Nb", "Nb", "Nb", "Rh", "Rh", "Rh", "Rh", "Rh", "Rh", "Nb", "Nb", "Nb", "Nb", "Nb", "Nb", "Rh", "Rh", "Rh", "Rh", "Rh", "Rh", "Nb", "Nb", "Nb", "Nb", "Nb", "Nb", "Rh", "Rh", "Rh", "Rh", "Rh", "Rh"], "cartesian_positions_angstrom": [[-8.865, 0.207, -15.675], [-1.905, 2.822, -15.447], [-5.758, 0.023, -15.292], [-5.836, 2.708, -15.258], [-1.873, 0.131, -15.388], [-8.85, 2.9, -15.721], [-7.661, 1.551, -13.587], [0.135, 4.251, -14.06], [-3.758, 1.506, -13.809], [-3.764, 4.18, -13.825], [0.132, 1.515, -14.071], [-7.648, -1.17, -13.578], [-9.426, 0.197, -12.247], [-1.629, 2.846, -12.467], [-5.793, 0.235, -12.343], [-5.44, 2.919, -12.313], [-2.094, 0.145, -12.357], [-9.479, 2.89, -12.029], [-10.81, 2.679, -10.294], [-7.863, 2.686, -10.255], [-3.022, 0.012, -10.358], [-4.726, 2.704, -10.315], [-1.553, 2.689, -10.33], [-6.184, 0.006, -10.283], [-9.318, -0.021, -10.183], [-0.024, 1.774, -9.655], [-7.742, -0.925, -9.667], [-3.137, 1.801, -9.744], [-4.599, -0.88, -9.702], [-6.29, 1.807, -9.665], [-1.506, 4.469, -9.667], [-9.308, 1.75, -9.526], [-3.114, 1.799, -7.842], [-0.013, 1.783, -7.778], [-4.639, -0.888, -7.821], [-7.753, -0.895, -7.776], [-6.222, 1.797, -7.79], [-1.544, 4.479, -7.797], [-9.327, 1.781, -7.693], [-1.568, 2.686, -7.175], [-6.2, 0.002, -7.177], [-3.1, 0.011, -7.189], [-4.658, 2.695, -7.194], [-9.317, -0.026, -7.142], [-7.758, 2.696, -7.143], [-10.884, -2.691, -7.135], [-9.319, -0.011, -5.266], [-6.205, -0.0, -5.289], [-7.76, 2.69, -5.267], [-3.105, 0.004, -5.299], [-4.656, 2.692, -5.301], [-0.008, -0.001, -5.263], [-1.559, 2.69, -5.29], [-0.006, 1.793, -4.664], [-7.759, -0.897, -4.666], [-9.318, 1.79, -4.669], [-4.656, -0.897, -4.677], [-6.206, 1.792, -4.673], [-1.56, 4.482, -4.669], [-3.109, 1.794, -4.675], [0.0, 1.793, -2.781], [-7.765, -0.897, -2.781], [-9.318, 1.793, -2.781], [-4.659, -0.897, -2.781], [-6.212, 1.793, -2.781], [-1.553, 4.483, -2.781], [-3.106, 1.793, -2.781], [-9.318, 0.0, -2.193], [-6.212, 0.0, -2.193], [-7.765, 2.69, -2.193], [-3.106, 0.0, -2.193], [-4.659, 2.69, -2.193], [0.0, 0.0, -2.193], [-1.553, 2.69, -2.193], [-9.318, 0.0, -0.294], [-6.212, 0.0, -0.294], [-7.765, 2.69, -0.294], [-3.106, 0.0, -0.294], [-4.659, 2.69, -0.294], [0.0, 0.0, -0.294], [-1.553, 2.69, -0.294], [0.0, 1.793, 0.294], [-7.765, -0.897, 0.294], [-9.318, 1.793, 0.294], [-4.659, -0.897, 0.294], [-6.212, 1.793, 0.294], [-1.553, 4.483, 0.294], [-3.106, 1.793, 0.294], [0.0, 1.793, 2.193], [-7.765, -0.897, 2.193], [-9.318, 1.793, 2.193], [-4.659, -0.897, 2.193], [-6.212, 1.793, 2.193], [-1.553, 4.483, 2.193], [-3.106, 1.793, 2.193], [-9.318, 0.0, 2.781], [-6.212, 0.0, 2.781], [-7.765, 2.69, 2.781], [-3.106, 0.0, 2.781], [-4.659, 2.69, 2.781], [0.0, 0.0, 2.781], [-1.553, 2.69, 2.781], [-9.323, -0.001, 4.692], [-6.208, 0.0, 4.685], [-7.768, 2.686, 4.69], [-3.101, 0.0, 4.682], [-4.656, 2.689, 4.696], [-0.006, 0.003, 4.689], [-1.551, 2.693, 4.695], [-0.006, 1.79, 5.274], [-7.763, -0.895, 5.246], [-9.33, 1.795, 5.258], [-4.649, -0.89, 5.258], [-6.211, 1.791, 5.259], [-1.556, 4.486, 5.273], [-3.099, 1.787, 5.267], [-4.643, -0.882, 7.17], [-3.095, 1.784, 7.18], [-10.874, -0.902, 7.204], [-7.758, -0.893, 7.154], [-6.214, 1.79, 7.182], [-1.557, 4.49, 7.196], [-9.337, 1.798, 7.174], [-0.014, -0.007, 7.773], [-4.642, 2.702, 7.702], [-7.781, 2.696, 7.702], [-3.1, 0.004, 7.795], [-1.561, 2.702, 7.758], [-6.204, -0.015, 7.723], [-9.308, 0.002, 7.715], [-0.018, -0.015, 9.746], [-7.797, 2.682, 9.617], [-4.648, 2.698, 9.595], [-3.092, -0.0, 9.755], [-1.564, 2.703, 9.675], [-6.201, -0.031, 9.658], [-9.286, -0.012, 9.628], [-9.297, 1.749, 10.272], [-6.201, 1.805, 10.075], [-1.573, 4.437, 10.468], [-3.124, 1.829, 10.29], [-4.646, -0.95, 10.352], [-0.001, 1.821, 10.185], [-7.778, -0.933, 10.286], [-10.412, 0.302, 12.368], [-6.36, 0.218, 12.082], [-3.396, 3.009, 12.562], [-3.423, 0.287, 12.453], [-10.422, 2.967, 12.238], [-6.51, 2.936, 12.293], [-1.452, 1.641, 13.73], [-8.42, -1.057, 13.522], [-5.164, 1.615, 14.121], [-5.212, 4.324, 14.14], [-1.402, 4.315, 13.698], [-8.346, 1.605, 13.535], [-10.202, 0.285, 15.171], [-3.164, 2.984, 15.471], [-7.228, 0.287, 15.646], [-3.159, 0.287, 15.394], [-7.225, 2.979, 15.608], [-10.241, 2.974, 15.072], [-9.056, 1.634, 17.209], [-1.181, 4.348, 16.767], [-5.146, 4.334, 16.982], [-9.049, -1.062, 17.206], [-1.171, 1.657, 16.763], [-5.146, 1.643, 16.965], [-7.03, 0.315, 18.555], [-10.953, 0.312, 18.867], [-3.054, 2.998, 18.3], [-7.028, 3.001, 18.547], [-10.955, 3.003, 18.872], [-3.055, 0.312, 18.269], [-8.908, 1.666, 20.159], [-1.941, 4.346, 20.376], [-4.972, 4.384, 19.869], [-8.905, -1.023, 20.14], [-1.951, 1.655, 20.398], [-4.974, 1.694, 19.86], [-6.836, 0.353, 21.42], [-10.797, 0.376, 21.766], [-3.837, 3.038, 22.0], [-6.835, 3.042, 21.416], [-10.794, 3.072, 21.769], [-3.842, 0.345, 21.993]]}, "structure_relaxed_in_r2scan": {"lattice_angstrom": [[0.0, 5.38, 0.0], [-10.871, -2.69, 0.0], [-0.039, 1.465, 38.801]], "species": ["Nb", "Nb", "Nb", "Nb", "Nb", "Nb", "Rh", "Rh", "Rh", "Rh", "Rh", "Rh", "Nb", "Nb", "Nb", "Nb", "Nb", "Nb", "N", "N", "N", "N", "N", "N", "N", "Al", "Al", "Al", "Al", "Al", "Al", "Al", "N", "N", "N", "N", "N", "N", "N", "Al", "Al", "Al", "Al", "Al", "Al", "Al", "N", "N", "N", "N", "N", "N", "N", "Al", "Al", "Al", "Al", "Al", "Al", "Al", "N", "N", "N", "N", "N", "N", "N", "Al", "Al", "Al", "Al", "Al", "Al", "Al", "N", "N", "N", "N", "N", "N", "N", "Al", "Al", "Al", "Al", "Al", "Al", "Al", "N", "N", "N", "N", "N", "N", "N", "Al", "Al", "Al", "Al", "Al", "Al", "Al", "N", "N", "N", "N", "N", "N", "N", "Al", "Al", "Al", "Al", "Al", "Al", "Al", "N", "N", "N", "N", "N", "N", "N", "Al", "Al", "Al", "Al", "Al", "Al", "Al", "N", "N", "N", "N", "N", "N", "N", "Al", "Al", "Al", "Al", "Al", "Al", "Al", "Rh", "Rh", "Rh", "Rh", "Rh", "Rh", "Nb", "Nb", "Nb", "Nb", "Nb", "Nb", "Rh", "Rh", "Rh", "Rh", "Rh", "Rh", "Nb", "Nb", "Nb", "Nb", "Nb", "Nb", "Rh", "Rh", "Rh", "Rh", "Rh", "Rh", "Nb", "Nb", "Nb", "Nb", "Nb", "Nb", "Rh", "Rh", "Rh", "Rh", "Rh", "Rh"], "cartesian_positions_angstrom": [[-8.692, 0.207, -15.823], [-1.834, 2.901, -15.478], [-5.643, 0.226, -15.252], [-5.862, 2.917, -15.335], [-1.798, 0.209, -15.312], [-8.87, 2.896, -15.604], [-7.547, 1.563, -13.585], [0.196, 4.27, -14.008], [-3.696, 1.544, -13.77], [-3.718, 4.236, -13.777], [0.196, 1.557, -14.015], [-7.555, -1.144, -13.581], [-9.328, 0.232, -12.258], [-1.604, 2.871, -12.501], [-5.821, 0.16, -12.277], [-5.292, 2.848, -12.323], [-1.981, 0.176, -12.276], [-9.284, 2.91, -11.994], [-10.822, 2.676, -10.291], [-7.883, 2.689, -10.186], [-2.999, 0.01, -10.315], [-4.727, 2.71, -10.28], [-1.55, 2.685, -10.327], [-6.172, 0.017, -10.226], [-9.327, -0.017, -10.164], [-0.025, 1.762, -9.674], [-7.747, -0.91, -9.658], [-3.128, 1.804, -9.75], [-4.579, -0.876, -9.698], [-6.293, 1.82, -9.658], [-1.494, 4.455, -9.662], [-9.344, 1.742, -9.524], [-3.112, 1.801, -7.82], [-0.014, 1.781, -7.764], [-4.637, -0.887, -7.794], [-7.754, -0.891, -7.749], [-6.223, 1.803, -7.764], [-1.541, 4.474, -7.771], [-9.334, 1.781, -7.673], [-1.564, 2.682, -7.178], [-6.198, 0.006, -7.181], [-3.096, 0.012, -7.196], [-4.656, 2.696, -7.197], [-9.322, -0.025, -7.147], [-7.764, 2.697, -7.152], [-10.886, -2.689, -7.138], [-9.321, -0.011, -5.257], [-6.205, 0.001, -5.279], [-7.762, 2.69, -5.26], [-3.104, 0.005, -5.291], [-4.655, 2.693, -5.29], [-0.008, 0.0, -5.254], [-1.559, 2.69, -5.279], [-0.006, 1.793, -4.67], [-7.759, -0.896, -4.675], [-9.318, 1.79, -4.677], [-4.655, -0.895, -4.685], [-6.206, 1.794, -4.681], [-1.56, 4.482, -4.676], [-3.109, 1.794, -4.681], [0.0, 1.793, -2.781], [-7.765, -0.897, -2.781], [-9.318, 1.793, -2.781], [-4.659, -0.897, -2.781], [-6.212, 1.793, -2.781], [-1.553, 4.483, -2.781], [-3.106, 1.793, -2.781], [-9.318, 0.0, -2.193], [-6.212, 0.0, -2.193], [-7.765, 2.69, -2.193], [-3.106, 0.0, -2.193], [-4.659, 2.69, -2.193], [0.0, 0.0, -2.193], [-1.553, 2.69, -2.193], [-9.318, 0.0, -0.294], [-6.212, 0.0, -0.294], [-7.765, 2.69, -0.294], [-3.106, 0.0, -0.294], [-4.659, 2.69, -0.294], [0.0, 0.0, -0.294], [-1.553, 2.69, -0.294], [0.0, 1.793, 0.294], [-7.765, -0.897, 0.294], [-9.318, 1.793, 0.294], [-4.659, -0.897, 0.294], [-6.212, 1.793, 0.294], [-1.553, 4.483, 0.294], [-3.106, 1.793, 0.294], [0.0, 1.793, 2.193], [-7.765, -0.897, 2.193], [-9.318, 1.793, 2.193], [-4.659, -0.897, 2.193], [-6.212, 1.793, 2.193], [-1.553, 4.483, 2.193], [-3.106, 1.793, 2.193], [-9.318, 0.0, 2.781], [-6.212, 0.0, 2.781], [-7.765, 2.69, 2.781], [-3.106, 0.0, 2.781], [-4.659, 2.69, 2.781], [0.0, 0.0, 2.781], [-1.553, 2.69, 2.781], [-9.323, -0.001, 4.678], [-6.21, -0.001, 4.674], [-7.768, 2.687, 4.678], [-3.104, -0.001, 4.673], [-4.658, 2.689, 4.683], [-0.008, 0.001, 4.676], [-1.554, 2.691, 4.679], [-0.008, 1.79, 5.281], [-7.764, -0.895, 5.26], [-9.33, 1.795, 5.267], [-4.652, -0.892, 5.273], [-6.213, 1.79, 5.27], [-1.558, 4.482, 5.284], [-3.101, 1.787, 5.277], [-4.649, -0.889, 7.17], [-3.098, 1.782, 7.17], [-10.878, -0.9, 7.182], [-7.76, -0.893, 7.151], [-6.217, 1.788, 7.172], [-1.562, 4.479, 7.185], [-9.34, 1.796, 7.161], [-0.02, -0.003, 7.789], [-4.644, 2.691, 7.736], [-7.786, 2.693, 7.729], [-3.101, 0.002, 7.814], [-1.562, 2.69, 7.796], [-6.207, -0.014, 7.757], [-9.316, 0.0, 7.742], [-0.039, -0.007, 9.708], [-7.808, 2.68, 9.616], [-4.648, 2.677, 9.608], [-3.091, -0.008, 9.733], [-1.564, 2.682, 9.692], [-6.201, -0.028, 9.673], [-9.29, -0.008, 9.627], [-9.331, 1.764, 10.283], [-6.218, 1.813, 10.128], [-1.563, 4.436, 10.435], [-3.128, 1.815, 10.376], [-4.634, -0.957, 10.35], [0.009, 1.82, 10.272], [-7.787, -0.932, 10.3], [-10.325, 0.392, 12.44], [-6.321, 0.235, 12.155], [-3.45, 3.139, 12.654], [-3.444, 0.305, 12.554], [-10.233, 3.036, 12.354], [-6.426, 2.991, 12.329], [-1.508, 1.709, 13.543], [-8.329, -1.008, 13.512], [-5.107, 1.647, 14.055], [-5.322, 4.359, 14.434], [-1.226, 4.383, 13.834], [-8.232, 1.662, 13.714], [-10.143, 0.315, 15.225], [-3.083, 3.015, 15.463], [-7.221, 0.317, 15.77], [-3.108, 0.307, 15.398], [-7.236, 3.032, 15.754], [-10.177, 3.041, 15.151], [-9.122, 1.688, 17.246], [-1.171, 4.345, 16.93], [-5.087, 4.364, 17.252], [-9.035, -1.007, 17.444], [-1.104, 1.646, 16.679], [-5.146, 1.675, 16.867], [-7.039, 0.333, 18.627], [-11.01, 0.29, 18.96], [-3.031, 2.982, 18.314], [-7.036, 3.022, 18.627], [-11.01, 3.038, 18.964], [-3.019, 0.347, 18.283], [-8.998, 1.66, 20.082], [-1.965, 4.338, 20.388], [-4.896, 4.376, 20.01], [-8.912, -1.026, 20.365], [-2.069, 1.643, 20.533], [-5.015, 1.683, 19.777], [-6.859, 0.342, 21.442], [-10.859, 0.323, 21.866], [-3.885, 3.019, 22.096], [-6.861, 3.004, 21.45], [-10.864, 3.01, 21.864], [-3.886, 0.339, 22.095]]}}], "notes_on_the_results": {"notes": ["the search could add or remove atoms at the chemical potentials given, as if from a reservoir, and the interface energy includes what that gained; had the two crystals been their only source, with pure elements left over, the same cells would give 2.15 J/m², or less if those elements reacted in turn"]}, "run_times": ["structure search with the learned potential PET-MAD, 4 runs (78 to 189 atoms): 451 to 845 s each on 16 vCPUs (AMD EPYC, Intel Xeon).", "r²SCAN relaxation in our DFT code, 3 runs (78 to 186 atoms): 195 to 1,726 s each on 16 vCPUs (Intel Xeon).", "r²SCAN single point in our DFT code (78 atoms): 254 s on 16 vCPUs (Intel Xeon).", "r²SCAN single point in our DFT code, 2 runs (123 to 186 atoms): 120 to 639 s each on 16 vCPUs (Intel Xeon)."]}